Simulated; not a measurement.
{"formula": "Sr4MnRe2O12", "space_group": "R-3m", "property": "band gap", "method": {"name": "HSE06, without phonons or spin–orbit coupling, but for the values that name the coupling", "program": "dft", "known_error": "In our tests on 44 magnetic insulators of 3d metals, HSE06 missed the measured gap, mostly an edge of absorption, by 0.7 eV on average, and was usually too wide."}, "notes": ["Whether the gap is direct is judged in the zone of the magnetic cell, which is twice as large as the crystal's primitive cell and folds its bands.", "That is with the moments along c, and is only an estimate, since a magnet's band edges may be other states in the two methods.", "The remaining notes are on the crystal's structure and ground state.", "r²SCAN+U can choose the wrong magnetic order, or give one to a crystal that really has none."], "caution": "The crystal's structure or ground state is in some doubt; see the notes after the results.", "structure": {"cell": {"a": 5.582, "c": 26.933}, "sites": [["Sr", "6c", 0, 0, 0.1323], ["Sr", "6c", 0, 0, 0.2919], ["Mn", "3a", 0, 0, 0], ["Re", "6c", 0, 0, 0.4223], ["O", "18h", 0.1561, 0.8439, 0.6222], ["O", "18h", 0.1624, 0.8376, 0.4568]], "relaxed_in": "r²SCAN+U (U = 1.7 eV on Mn)", "starting_structure": "a guess, made by putting other elements into a known structure and scaling its cell"}, "values": {"band_gap_eV": 1.54, "gap_type": "direct", "least_direct_gap_eV": 1.54, "band_gap_with_spin_orbit_eV": 1.48, "sizes_of_the_largest_moments_within_atomic_spheres_μB": {"Mn": 4.1}}, "ground_state": {"method": "r²SCAN+U", "program": "dft", "energy_above_hull_meV_per_atom": 0, "band_gap_eV": 0.77, "band_gap_with_spin_orbit_eV": 0.7, "magnetic_order": "antiferromagnetic"}, "notes_on_the_results": {"notes": ["The gap with spin–orbit coupling is HSE06's, less the 0.06 eV that the coupling takes from the gap in r²SCAN+U on this structure.", "The remaining notes are on the crystal's structure and ground state.", "A non-collinear magnetic order, of which none was calculated, is likely to be lower."]}, "run_times": {"this_property": ["HSE06 single point with band energies (38 atoms, 16 k-points, bands at 9 k-points, spin-polarised): 4.5 min on 16 vCPUs (Intel Xeon)."]}}